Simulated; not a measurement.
{"formula": "YInSn2Br8", "space_group": "P2/m", "property": "relaxed structure and formation energy", "method": {"name": "r²SCAN+rVV10", "program": "dft"}, "notes": ["A learned potential took the relaxation's first steps, and DFT finished it. No distortion of lower symmetry was looked for, except any that an order of spins or orbitals brings, so the crystal may be unstable against one.", "The values with spin–orbit coupling rest on a further run, with no atom moved. All the others leave it out.", "The hull is built from a list of measured and predicted phases of these elements, in the same method. Most of those were relaxed by a learned potential and then loosely by DFT, which in a few left the potential's cell as it was.", "In our tests the cohesive energies of 22 transition metals missed by 0.4 eV per atom on average, and a compound carries its elements' errors in proportion.", "A label such as Br1 counts that element's sites, in the structure's order.", "Our list of phases has no other structure of this formula, so none was compared.", "The gap of a halide in r²SCAN+rVV10 is typically 25 to 35% too narrow, by our tests."], "structure": {"cell": {"a": 6.69, "b": 8.881, "c": 7.076, "beta": 91.15}, "sites": [["Y", "1a", 0, 0, 0], ["In", "1b", 0, 0.5, 0], ["Sn", "2l", 0.5, 0.2516, 0.5], ["Br", "2m", 0.226, 0, 0.6695], ["Br", "2n", 0.2628, 0.5, 0.6288], ["Br", "4o", 0.2541, 0.2227, 0.147]], "relaxed_in": "r²SCAN+rVV10", "before_relaxation": {"source": "a calculated one from the Alexandria database", "space_group": "P2/m", "cell": {"a": 6.844, "b": 9.077, "c": 7.226, "beta": 91.19}, "sites": [["Y", "1a", 0, 0, 0], ["In", "1b", 0, 0.5, 0], ["Sn", "2l", 0.5, 0.2517, 0.5], ["Br", "2m", 0.2401, 0, 0.6827], ["Br", "2n", 0.277, 0.5, 0.639], ["Br", "4o", 0.2391, 0.221, 0.1592]]}}, "values": {"formation_energy_eV_per_atom": -1.19, "energy_above_hull_meV_per_atom": 66, "cohesive_energy_eV_per_atom": 3.34, "band_gap_eV": 1.98, "gap_is_direct": false, "least_direct_gap_eV": 2.28, "density_g_per_cm3": 4.27, "volume_Å3_per_atom": 35.03, "magnetic_order": "none", "formation_energy_with_spin_orbit_eV_per_atom": -1.181, "band_gap_with_spin_orbit_eV": 1.92, "least_direct_gap_with_spin_orbit_eV": 2.21, "dimensions_of_bonding": 3, "is_polar": false, "nearest_neighbours_Å": {"Y–Br": 2.8, "Sn–Br": 2.88, "In–Br": 3.16}, "neighbours": {"Y": "6 Br (4 at 2.80 and 2 at 2.81 Å) [YBr₆ octahedron]", "In": "6 Br (4 at 3.16 and 2 at 3.19 Å) [InBr₆ octahedron, angles 77 to 103°]", "Sn": "6 Br (2 at 2.88, 2 at 2.97 and 2 at 3.14 Å) [SnBr₆ octahedron, angles 80 to 96°]", "Br1": "1 Y at 2.81 Å and 2 Sn at 3.14 Å", "Br2": "2 Sn at 2.88 Å (100° apart) and 1 In at 3.19 Å", "Br3": "1 Y at 2.80 Å, 1 Sn at 2.97 Å and 1 In at 3.16 Å"}, "lowest_mixture_of_other_formulas": [{"formula": "SnBr2", "space_group": "Pnma", "share_of_atoms": 0.5, "formation_energy_eV_per_atom": -0.832, "structure_is_from": "the Materials Project"}, {"formula": "YIn2Br5", "space_group": "Pnma", "share_of_atoms": 0.333, "formation_energy_eV_per_atom": -1.453, "structure_is_from": "Alexandria"}, {"formula": "YBr3", "space_group": "C2/m", "share_of_atoms": 0.167, "formation_energy_eV_per_atom": -2.13, "structure_is_from": "the Materials Project"}], "energy_above_that_mixture_meV_per_atom": 66}, "notes_on_the_results": {"notes": ["Through its 6 Br, Y shares edges with 2 In, and corners with 8 Sn. Through its 6 Br, In shares edges with 2 Y, and corners with 8 Sn. Through its 6 Br, Sn shares edges with 2 Sn, and corners with 4 Y and 4 In.", "The formation energy is relative to hcp Y (ferromagnetic in r²SCAN+rVV10, unlike the real metal; the moments lower that metal by about 40 meV per Y atom), fcc In, grey Sn and solid Br₂.", "No moments survive from a start with parallel spins.", "The band gap is indirect, from a point near k = (0.12, 0.5, −0.12) to a point near k = (0.25, 0, 0). The least direct gap lies at the zone-boundary point k = (0.5, 0.5, 0). Here k is in the reciprocal axes of the conventional cell."], "on_the_method": {"known_error": "On compounds with a large volume per atom in our tests, it missed measured formation enthalpies by 0.06 eV per atom and volumes by 1.7% on average. Its competing phases and elements may have used any of our builds. Put on one zero, their energies agreed within 0.13 meV per atom in nine of ten, but about one magnetic run in fifty ended in another state."}}, "run_times": {"relaxation_and_ground_state": ["The learned potential PET-MAD, first guess at the structure, which DFT may not use (12 atoms): 11 s on 4 vCPUs (Intel Xeon).", "r²SCAN+rVV10 single point, 2 runs (12 atoms): 10 s (16 k-points) and 36 s (24 k-points, spin-polarised) on 4 vCPUs (Intel Xeon).", "r²SCAN+rVV10 relaxation, 2 runs (12 atoms): 7 s (96 k-points, 2 steps) and 12 s (24 k-points, 7 steps) on 16 vCPUs (Intel Xeon).", "r²SCAN+rVV10 single point with band energies, 3 runs (12 atoms, 24 k-points): from 5 s (bands at 72 k-points) to 9 s (bands at 47 k-points) on 16 vCPUs, summing to 20 s.", "r²SCAN+rVV10 single point with band energies (12 atoms, 24 k-points, bands at 10 k-points): 14 s on 4 vCPUs (Intel Xeon).", "r²SCAN+rVV10+SOC single point with band energies (12 atoms, 16 k-points, bands at 14 k-points): 20 s on 16 vCPUs (Intel Xeon).", "Together these used 20 vCPU-minutes."]}}